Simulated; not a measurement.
{"material": "amorphous SiO₂/largely crystalline HfO₂ with an oxide layer of 75% Sn and 25% Sr", "family": "dipole layers between amorphous silica and largely crystalline hafnia", "design": {"dopant": "Sr", "codopant": "Sn", "share": 75}, "added_cations_1e14_per_cm2": {"Sn": 5.44, "Sr": 1.81}, "method": "Learned potentials made this structure. NEP89 quenched the two films, and PET-MAD relaxed them, and then, with every mass set to 25 u, melted the middle of the stack at 5000 K, held it at 3200 K for 4.5 ps, cooled it to 1400 K in 9 ps and then to 100 K, and relaxed it. r²SCAN at 500 eV (PAW, Γ point, dipole correction) then relaxed it for up to 12 steps, towards 0.12 eV/Å. Atoms tagged 0 stayed where the potentials put them, and those tagged 2 moved as one body. The undoped stacks' and crystalline oxides' values were calculated beforehand in the DFT code, with the same PAW files. A threshold shift is the vacuum step of a blank, which is the same stack with a layer of HfO₂, less this stack's.", "check_against_measurements": "This method missed its check: for six elements, differences between mean shifts were 0.32 V off, where 0.25 was allowed and predicting no change gives 0.44. That supports a large change's direction, and not its size. The other quantities are unchecked. No measured shift was compared for Sn. Measured with Sr alone, in other stacks: the most negative of five caps of unknown dose (Kirsch et al., Applied Physics Letters, 2008), whose shifts were 0.25 to 0.6 V in size (Sivasubramani et al., VLSI Symposium 2007).", "limits": "There is no silicon channel, gate metal or fixed charge, and the layer was put at the interface by hand. The potentials have no explicit long-range electrostatics. PET-MAD's energies favour large dipoles more than r²SCAN's do, so it probably exaggerates differences between layers. The slab's free faces can set its gap. The melt's height is fixed by an assumed volume for each oxide, which the added thickness mostly repeats.", "note": "This is one small glass. Its step scatters from glass to glass by 0.6 to 1.2 V, depending on the layer, so only the mean of many is a prediction. A state's shares are as the DFT code divides it among the atoms, and another division would give other shares.", "zero_of_the_shifts": "The blank only adds HfO₂ to HfO₂, which should shift nothing, yet its vacuum step lies 0.26 ± 0.05 V from that of the stack with no layer, for an unknown cause. So the zero of these shifts is unsure by about that much, and those from the blank were mostly more negative than the measured ones.", "threshold_shift_of_all_cells_V": {"mean": -0.288, "standard_error": 0.073, "cells": 123, "mean_from_the_stack_with_no_layer": -0.022}, "r2SCAN": {"vacuum_step_hafnia_less_silica_eV": -1.759, "slab_gap_eV": 2.52, "highest_filled_state_shares": {"O": 0.94, "Si": 0.05, "Hf": 0.0, "Sr": 0.01, "Sn": 0.0}, "lowest_empty_state_shares": {"O": 0.62, "Si": 0.02, "Hf": 0.05, "Sr": 0.02, "Sn": 0.3}, "threshold_shift_V": -0.147, "largest_force_left_eV_per_angstrom": 0.148, "dopants": {"Sn": {"effective_coordination_number": 5.07, "oxygen_bond_angstrom": 2.047, "share_of_its_oxygens_on_Si": 0.3, "share_of_its_oxygens_on_Hf": 0.57}, "Sr": {"effective_coordination_number": 5.03, "oxygen_bond_angstrom": 2.525, "share_of_its_oxygens_on_Si": 0.27, "share_of_its_oxygens_on_Hf": 0.55}}, "Si_O_Si_bridges": 43, "oxygens_on_one_Si": 10, "O_O_bonds": 0}, "structure_from_the_learned_potentials": {"cell_angstrom": [10.5, 10.5, 29.0], "elements": "O O O O O Si O Si O O O O Si O Si O Si O Si O O O O Si O Si Si Si O Si O O O Si O Si Si O Si Si O O Si O O Si O Si O O O O O O O Si Si O O O O Si O O O O O O Si O O Si O Hf O O O O Hf Hf O O Hf O O Hf O O Hf O Hf O O O O O Hf O Hf O O O O O O O Hf O O O Hf Hf Hf O O Hf O Hf Hf O O O Hf Hf Hf O O O O O O Hf Hf Hf O O Hf O O O O O O Hf O O Sr O O Sn O O O Sn Sn O O Sn O O Sr O Sn Sn O O", "tags": "0001011101010110011000000001011011100000001011011100110001011111101111011222212112112211212122221211222212212112211212122211112221121112111112121111111111111111111111", "positions_angstrom": [[1.98, 3.914, 7.768], [7.871, 2.614, 7.886], [5.545, 5.747, 6.39], [5.261, 7.977, 10.226], [4.013, 0.08, 5.81], [1.359, 1.203, 12.083], [3.511, 6.259, 9.357], [1.894, 4.146, 11.141], [9.98, 6.447, 5.008], [9.449, 9.987, 14.756], [4.756, 4.007, 8.158], [6.842, 4.89, 17.934], [0.583, 4.335, 8.498], [9.174, 9.627, 11.301], [3.701, 7.611, 10.278], [0.914, 9.46, 8.748], [7.845, 2.907, 6.271], [2.087, 1.635, 16.324], [2.196, 10.254, 9.32], [8.814, 4.104, 5.75], [8.344, 1.584, 5.436], [6.611, 7.559, 8.067], [1.002, 4.284, 5.355], [5.262, 9.753, 6.426], [1.362, 9.98, 6.234], [8.335, 0.04, 5.958], [10.143, 5.045, 5.849], [8.866, 0.729, 11.589], [5.351, 8.254, 5.803], [5.863, 4.739, 11.973], [9.852, 5.228, 12.199], [2.798, 0.661, 8.062], [2.146, 5.176, 12.376], [8.051, 8.501, 10.95], [4.652, 0.652, 16.739], [9.176, 7.733, 5.647], [5.084, 4.227, 6.588], [10.095, 8.07, 6.944], [2.203, 3.553, 6.18], [0.196, 9.522, 7.299], [6.27, 3.27, 6.02], [4.989, 9.603, 8.013], [8.686, 0.764, 15.497], [9.394, 0.018, 7.213], [8.574, 1.623, 10.254], [4.246, 4.776, 9.488], [2.123, 1.965, 5.875], [3.314, 6.197, 12.885], [7.655, 0.892, 12.648], [5.54, 5.011, 10.413], [6.756, 10.362, 6.297], [8.835, 9.25, 5.029], [3.297, 7.408, 11.823], [7.257, 9.329, 9.772], [10.26, 2.956, 8.671], [2.582, 0.539, 6.463], [6.294, 7.138, 6.52], [3.041, 8.963, 9.761], [7.734, 7.048, 5.839], [4.746, 5.454, 12.932], [8.453, 4.313, 10.027], [8.628, 5.46, 11.242], [7.304, 5.39, 12.22], [2.039, 0.498, 13.355], [1.873, 0.616, 10.64], [10.331, 5.324, 7.451], [3.265, 3.818, 10.341], [0.931, 4.824, 10.003], [8.735, 2.887, 9.257], [9.188, 0.59, 16.985], [3.7, 4.014, 5.772], [5.986, 8.706, 8.996], [3.66, 2.628, 18.282], [1.764, 7.346, 22.464], [5.261, 0.663, 23.991], [0.013, 0.977, 22.165], [5.26, 3.47, 23.929], [2.111, 5.0, 19.789], [8.764, 2.096, 22.459], [5.047, 0.929, 18.75], [6.981, 7.425, 18.34], [1.761, 0.664, 23.987], [3.526, 3.716, 19.968], [10.256, 1.15, 12.269], [5.265, 8.724, 23.938], [5.264, 7.348, 22.468], [1.235, 6.797, 16.42], [7.086, 0.401, 15.22], [3.514, 10.012, 23.563], [1.771, 8.043, 20.256], [0.015, 10.014, 23.561], [8.675, 4.78, 19.765], [3.513, 0.978, 22.171], [8.764, 5.911, 23.989], [5.259, 5.91, 23.991], [7.017, 8.756, 21.986], [6.323, 1.954, 13.791], [0.013, 6.23, 22.169], [9.18, 1.129, 18.881], [4.026, 8.028, 18.003], [1.762, 5.91, 23.985], [3.513, 6.231, 22.169], [1.76, 3.471, 23.924], [7.013, 6.231, 22.176], [4.2, 5.787, 16.811], [3.507, 3.5, 21.974], [0.011, 4.76, 23.554], [5.204, 7.498, 20.269], [0.013, 8.751, 21.983], [8.549, 2.272, 20.406], [0.243, 4.316, 19.908], [3.509, 4.76, 23.555], [5.262, 2.096, 22.462], [6.575, 10.084, 18.114], [2.813, 6.556, 14.35], [7.014, 10.014, 23.567], [5.37, 2.302, 20.274], [1.762, 2.095, 22.455], [6.989, 8.874, 19.826], [1.766, 8.722, 23.933], [8.762, 3.472, 23.928], [0.008, 3.502, 21.971], [1.784, 1.478, 18.337], [5.314, 6.306, 18.425], [10.367, 8.536, 19.697], [9.665, 7.425, 14.543], [7.011, 3.505, 21.976], [7.013, 0.981, 22.178], [8.765, 8.723, 23.941], [0.08, 2.757, 18.541], [0.487, 0.008, 18.96], [7.011, 4.761, 23.56], [7.028, 3.636, 19.792], [3.599, 8.82, 19.865], [8.658, 7.535, 20.324], [8.768, 0.664, 23.988], [8.715, 6.227, 18.258], [1.902, 2.376, 20.309], [5.218, 4.856, 19.838], [7.008, 8.146, 15.59], [4.504, 1.401, 14.223], [3.522, 8.754, 21.981], [7.2, 8.371, 12.369], [8.764, 7.35, 22.469], [5.297, 10.043, 20.223], [9.603, 8.199, 17.748], [0.238, 5.281, 14.302], [9.115, 5.051, 16.596], [7.396, 2.361, 18.134], [3.115, 7.437, 16.162], [0.016, 6.224, 19.126], [8.56, 7.007, 10.574], [3.185, 0.107, 18.99], [0.091, 8.408, 16.034], [3.033, 0.291, 15.097], [1.848, 9.322, 15.971], [5.881, 3.182, 12.347], [5.884, 9.62, 16.275], [1.545, 2.818, 11.965], [8.693, 9.98, 19.9], [3.962, 3.436, 15.964], [6.255, 3.375, 15.285], [8.128, 8.555, 14.042], [7.765, 3.604, 16.513], [8.728, 2.345, 15.104], [4.243, 8.983, 15.241]]}, "structure_after_r2SCAN": {"cell_angstrom": [10.5, 10.5, 29.0], "elements": "O O O O O Si O Si O O O O Si O Si O Si O Si O O O O Si O Si Si Si O Si O O O Si O Si Si O Si Si O O Si O O Si O Si O O O O O O O Si Si O O O O Si O O O O O O Si O O Si O Hf O O O O Hf Hf O O Hf O O Hf O O Hf O Hf O O O O O Hf O Hf O O O O O O O Hf O O O Hf Hf Hf O O Hf O Hf Hf O O O Hf Hf Hf O O O O O O Hf Hf Hf O O Hf O O O O O O Hf O O Sr O O Sn O O O Sn Sn O O Sn O O Sr O Sn Sn O O", "tags": "0001011101010110011000000001011011100000001011011100110001011111101111011222212112112211212122221211222212212112211212122211112221121112111112121111111111111111111111", "positions_angstrom": [[1.98, 3.914, 7.768], [7.871, 2.614, 7.886], [5.545, 5.747, 6.39], [5.344, 8.147, 10.236], [4.013, 0.08, 5.81], [1.375, 1.337, 12.003], [3.617, 6.391, 9.294], [1.941, 4.282, 11.137], [9.98, 6.447, 5.008], [9.546, 10.509, 14.6], [4.756, 4.007, 8.158], [6.907, 5.445, 17.604], [0.583, 4.335, 8.498], [9.31, 9.712, 11.169], [3.804, 7.714, 10.261], [0.914, 9.46, 8.748], [7.845, 2.907, 6.271], [2.195, 2.188, 15.99], [2.182, 10.283, 9.314], [8.814, 4.104, 5.75], [8.344, 1.584, 5.436], [6.611, 7.559, 8.067], [1.002, 4.284, 5.355], [5.262, 9.753, 6.426], [1.362, 9.98, 6.234], [8.335, 0.04, 5.958], [10.143, 5.045, 5.849], [8.922, 0.781, 11.496], [5.351, 8.254, 5.803], [6.06, 4.812, 11.781], [9.958, 5.315, 12.056], [2.798, 0.661, 8.062], [2.198, 5.308, 12.389], [8.204, 8.558, 10.764], [4.686, 0.977, 16.452], [9.176, 7.733, 5.647], [5.084, 4.227, 6.588], [10.095, 8.07, 6.944], [2.203, 3.553, 6.18], [0.196, 9.522, 7.299], [6.27, 3.27, 6.02], [4.989, 9.603, 8.013], [8.742, 1.275, 15.28], [9.394, 0.018, 7.213], [8.486, 1.719, 10.263], [4.313, 4.89, 9.439], [2.123, 1.965, 5.875], [3.498, 6.201, 12.82], [7.738, 0.695, 12.656], [5.671, 5.152, 10.258], [6.756, 10.362, 6.297], [8.835, 9.25, 5.029], [3.48, 7.441, 11.816], [7.407, 9.391, 9.591], [10.26, 2.956, 8.671], [2.582, 0.539, 6.463], [6.294, 7.138, 6.52], [3.042, 9.036, 9.831], [7.734, 7.048, 5.839], [4.847, 5.305, 12.773], [8.501, 4.405, 9.935], [8.744, 5.588, 11.102], [7.412, 5.606, 12.069], [2.055, 0.608, 13.256], [1.83, 0.724, 10.565], [10.331, 5.324, 7.451], [3.356, 4.009, 10.389], [0.983, 4.884, 9.963], [8.728, 2.946, 9.232], [9.419, 1.312, 16.694], [3.7, 4.014, 5.772], [6.061, 8.77, 8.954], [3.783, 3.184, 17.911], [1.887, 7.939, 22.117], [5.384, 1.256, 23.645], [0.136, 1.569, 21.818], [5.383, 4.063, 23.583], [2.202, 5.561, 19.585], [8.887, 2.689, 22.112], [5.178, 1.493, 18.405], [7.11, 8.004, 18.002], [1.884, 1.256, 23.64], [3.63, 4.285, 19.611], [10.265, 1.319, 12.172], [5.388, 9.316, 23.591], [5.388, 7.94, 22.122], [1.289, 7.328, 15.917], [7.148, 0.834, 15.175], [3.637, 10.605, 23.216], [1.888, 8.63, 19.868], [0.138, 10.607, 23.214], [8.742, 5.406, 19.448], [3.636, 1.57, 21.825], [8.887, 6.504, 23.642], [5.382, 6.502, 23.645], [7.14, 9.348, 21.64], [6.405, 2.221, 13.684], [0.136, 6.822, 21.823], [9.297, 1.738, 18.59], [4.314, 8.676, 17.625], [1.885, 6.503, 23.638], [3.636, 6.823, 21.822], [1.883, 4.063, 23.578], [7.136, 6.824, 21.83], [4.13, 6.26, 16.825], [3.63, 4.093, 21.628], [0.134, 5.352, 23.207], [5.33, 8.078, 19.947], [0.136, 9.343, 21.637], [8.701, 2.921, 20.072], [0.336, 4.865, 19.557], [3.632, 5.353, 23.209], [5.385, 2.688, 22.116], [6.745, 10.656, 17.815], [3.227, 6.523, 14.354], [7.138, 10.606, 23.221], [5.478, 2.869, 19.934], [1.885, 2.688, 22.109], [7.131, 9.45, 19.492], [1.89, 9.314, 23.586], [8.885, 4.064, 23.581], [0.131, 4.094, 21.624], [1.91, 2.04, 17.994], [5.456, 6.851, 18.192], [10.49, 9.213, 19.358], [9.714, 8.017, 14.192], [7.134, 4.097, 21.63], [7.136, 1.574, 21.831], [8.888, 9.315, 23.594], [0.221, 3.328, 18.199], [0.592, 0.611, 18.686], [7.134, 5.354, 23.214], [7.126, 4.223, 19.474], [3.723, 9.411, 19.522], [8.831, 8.121, 19.955], [8.891, 1.257, 23.642], [8.849, 6.782, 17.893], [2.044, 2.93, 19.963], [5.346, 5.422, 19.605], [7.077, 8.608, 15.223], [4.553, 1.782, 13.934], [3.645, 9.346, 21.635], [7.334, 8.4, 12.135], [8.888, 7.942, 22.122], [5.419, 10.62, 19.88], [9.759, 8.768, 17.429], [0.187, 5.767, 14.162], [9.134, 5.517, 16.234], [7.466, 2.917, 17.827], [3.196, 7.878, 15.923], [0.167, 6.633, 18.607], [8.757, 7.091, 10.362], [3.292, 0.686, 18.7], [0.178, 8.992, 15.659], [3.141, 0.707, 14.935], [1.949, 9.851, 15.957], [6.3, 3.247, 12.039], [5.914, 9.909, 16.111], [1.623, 2.934, 11.928], [8.806, 10.595, 19.614], [3.87, 4.13, 15.506], [6.192, 3.776, 15.034], [8.164, 9.203, 13.688], [7.739, 4.126, 16.174], [8.604, 2.806, 14.711], [4.289, 9.332, 14.933]]}, "run_times": ["melt and quench of 2 cells with the learned potential PET-MAD, 64 runs (166 atoms): 2,169 to 5,450 s each on 4 vCPUs (AMD EPYC, Intel Xeon).", "r²SCAN relaxation, 127 runs (166 atoms): 110 to 1,096 s each on 16 vCPUs (AMD EPYC, Intel Xeon).", "HSE06 single point, 4 runs (166 atoms): 696 to 1,161 s each on 16 vCPUs (Intel Xeon)."]}